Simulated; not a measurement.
{"formula": "Zr2CoGe2", "space_group": "C2/m", "property": "orbital make-up of the electronic states", "method": {"name": "r²SCAN, with Löwdin's projections of the states", "program": "our DFT code", "known_error": "In our tests on 61 crystals, our DFT code and VASP agreed within 0.05 eV on a centre and 1 point on a share nine times in ten, but another choice of orbitals often changes a share by 10 to 60% of itself, and typically moves a centre by 0.1 eV, or by 0.3 for an early metal's d and 0.7 for a metal's p."}, "notes": ["Our DFT code projects the states on free atoms' orbitals, made orthogonal by Löwdin's method, and our own script averages over energy, so counts and shares are approximate.", "A shell's centre is the mean energy of the middle 80% of its filled states, over all its element's atoms, and its marks are the means around their 10% and 90% points. Its count includes its share of the bonds, so a formally empty shell has one too.", "Energies are from the Fermi level, and states are counted down to −12 eV, or −17 for Zr 4d, Ge 4s and Ge 4p. A shell may have gaps between its marks, so its centre is a mean and needn't be a level. Weight in a distant band can pull a mark far out, and the centre too.", "Densities of states are of both spins, and are converged to about 5%, except beside narrow peaks and in dips. Those at the Fermi level are averaged over about 0.1 eV, so beside a steep edge they take in its tail.", "The rest of the states lies in shells that aren't named, such as most elements' outer s, or in no orbital, as between the atoms. Most metals' empty p shells aren't projected on, so their neighbours' counts and shares take in part of that weight.", "The remaining notes are on the crystal's structure and ground state.", "r²SCAN puts the magnetic metals Cr, Fe and Co too low in energy beside many of their compounds, so one that has been made can seem unstable, most of all where that element is among its competing phases.", "r²SCAN can give a metal moments that are too large, or that the real one lacks, and can choose the wrong order."], "structure": {"cell": {"a": 9.978, "b": 3.997, "c": 9.621, "beta": 118.28}, "sites": [["Zr", "4i", -0.0026, 0, 0.1716], ["Zr", "4i", 0.1853, 0, 0.5995], ["Co", "4i", 0.2779, 0, 0.1293], ["Ge", "4i", 0.352, 0, 0.925], ["Ge", "4i", 0.4816, 0, 0.6247]], "relaxed_in": "r²SCAN", "starting_structure": "a calculated one, made by putting other elements into a structure from the Materials Project or the Crystallography Open Database and relaxing it with the learned potential PET-OMat"}, "values": {"filled_shells": {"Zr 4d": {"electrons_per_atom": 3.1, "centre_eV": -2.29, "lower_mark_eV": -6.5, "upper_mark_eV": -0.5}, "Co 3d": {"electrons_per_atom": 7.9, "centre_eV": -2.21, "lower_mark_eV": -3.9, "upper_mark_eV": -0.8}, "Ge 4s": {"electrons_per_atom": 1.3, "centre_eV": -9.52, "lower_mark_eV": -11.1, "upper_mark_eV": -6.0}, "Ge 4p": {"electrons_per_atom": 3.0, "centre_eV": -3.58, "lower_mark_eV": -6.3, "upper_mark_eV": -1.5}}, "states_at_the_fermi_level_per_eV_per_atom": 0.36, "mean_states_per_eV_per_atom_in_ranges_from_the_fermi_level": {"−1.5 to 0 eV": 0.71, "−0.3 to 0 eV": 0.33, "0 to 0.3 eV": 0.54, "0 to 1.5 eV": 0.53}, "shares_at_the_fermi_level_percent": {"Zr 4d": 56, "Co 3d": 28, "Ge 4p": 10, "Ge 4s": 1, "the rest": 4}, "states_at_the_fermi_level_per_eV_per_atom_of_its_element": {"Zr 4d": 0.51, "Co 3d": 0.51, "Ge 4s": 0.006, "Ge 4p": 0.092}}, "ground_state": {"method": "r²SCAN", "program": "our DFT code", "energy_above_hull_meV_per_atom": 3, "magnetic_order": "antiferromagnetic"}, "notes_on_the_results": {"notes": ["Within 1.5 eV of the Fermi level the density of states, per eV and atom and averaged over about 0.1 eV, is highest (1.22) at the lower end of that range. Within 1.5 eV of the Fermi level it is lowest (0.32) at −0.20 eV."]}, "run_times": {"this_property": ["Our DFT code, r²SCAN single point with density of states (20 atoms, 180 k-points, 1,088-point k-mesh for the density of states, spin-polarised): 11 min on 16 vCPUs (AMD EPYC)."]}}